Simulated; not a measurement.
{"formula": "BaSrZnIn", "space_group": "F-43m", "property": "plasma frequency and Fermi velocity", "method": {"name": "r²SCAN", "program": "The DFT code and BoltzTraP2 26.3.1", "known_error": "In our tests on 28 metals, its plasma frequencies missed the measured ones by 13% in the median and were mostly too high, most of all in the magnets Fe and FeSn, at 1.7 and 2.6 times the measured."}, "notes": ["BoltzTraP2 interpolated the bands from 72 irreducible k-points. The sums over the Fermi surface are at 300 K, without spin–orbit coupling. The plasma frequency is Drude's, unscreened. All electrons are taken to have one mean free path λ, which isn't calculated. Correlations that make electrons heavier are left out."], "structure": {"cell": {"a": 8.187}, "sites": [["Ba", "4a", 0, 0, 0], ["Sr", "4b", 0.5, 0.5, 0.5], ["Zn", "4c", 0.25, 0.25, 0.25], ["In", "4d", 0.75, 0.75, 0.75]], "relaxed_in": "r²SCAN", "starting_structure": "a calculated one from the Alexandria database"}, "values": {"plasma_frequency_eV": 4.22, "rms_fermi_velocity_1e5_m_per_s": 5.0, "resistivity_times_mean_free_path_1e-16_ohm_m2": 16.0}, "ground_state": {"method": "r²SCAN", "program": "dft", "energy_above_hull_meV_per_atom": 58, "magnetic_order": "none"}, "notes_on_the_results": {"notes": ["On their own k-mesh, these sums have 0.94 states per eV and atom at the Fermi level."]}, "run_times": {"this_property": ["r²SCAN single point with band energies, 3 runs (4 atoms, 7×7×7 k-mesh): from 8 s (bands at 29 k-points) to 12 s (bands at 72 k-points) on 4 vCPUs (AMD EPYC), summing to 31 s.", "BoltzTraP2, band interpolation and Boltzmann transport, 2 runs (4 atoms, 3 bands): 7 s (29 irreducible k-points) and 7 s (72 irreducible k-points) on 4 vCPUs (Intel Xeon).", "Together these used 3.0 vCPU-minutes."]}}